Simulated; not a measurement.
{"step": "N2O* → N2* + O*", "covered_by": "O*, 10 in the cell, or 9.9 a nm²", "face": "Rh(111)", "about": "Part of a network of reactions for the thermal atomic layer deposition of Rh on itself. The slab was cut from the crystal at rev-vdW-DF2's lattice (a = 3.811 Å), and is 6.6 Å thick, with its lowest 50% of atoms held. In rev-vdW-DF2's tests of this slab with Cl, CO and an adatom, a finer k-mesh than the energies' moved an energy of adsorption by up to 0.01 eV (0.6%), a wider cell (where the site was the same) by 0.04 eV (2.1%), and more held layers by 0.06 eV (3.0%), where the percentages are of those energies' mean size. The clean slab has no moment in rev-vdW-DF2, but r²SCAN+rVV10 has a magnetic state that is 3 meV an atom lower, which isn't used.", "method": "Plane-wave PAW DFT in our DFT code. rev-vdW-DF2 made the structures and vibrations, from starts that learned potentials proposed, and r²SCAN+rVV10, optB88-vdW and RPBE are single points on those structures. optB88-vdW is close kin to rev-vdW-DF2, so their agreement shows little. RPBE has no dispersion, so it binds large fragments too weakly, to the slab and to each other. A star marks what is adsorbed. Energies are electronic, with no zero-point energy unless they say so. PET-MAD ran with D3 dispersion. The slab is Rh64, with its lowest 32 atoms held, in a cell of 1.01 nm² by 22.5 Å, with a dipole correction. Its k-mesh is 2×2 shifted for structures and 3×3 shifted for energies, which are extrapolated from a Gaussian smearing of 0.2 eV. Each energy had a search for lower electronic states. rev-vdW-DF2's also tested for a magnet, and the other methods have spin only where it found one. In a bond or a structure the slab's atoms are marked (s) and the layer's (l), and z is from the slab's highest atom under the layer alone. Atoms count as bonded within 1.22 times the sum of their covalent radii plus 0.1 Å, and hollows of different stacking aren't told apart. Wavenumbers are with the slab held still, so by the reduced mass the stretch of a bond to one of its atoms is too low, by up to about half where that atom is much the lighter. The layer is held still too, so the stretch of a heavy atom's bond to one of its light atoms can be several times too low. The layer's copies are spectators, and whatever the equation names is added to them. Every structure has that same count, which stay whole on the slab but are arranged anew, and its energy is taken against the layer alone, as its own search arranged it, which needn't be the lowest way. What is added can squeeze the spectators into the rest of a small cell, which can cost more than on a wide face at this coverage. Only a metal atom that is added, bare or in a complex, may bond to spectators, and not if one of its ligands is their like. Any other bond to one counts as another species, and so as another step. Whether such a layer would form, or last at a process's temperature, isn't tested here. Each reactant and product is at its lowest found, in a cell of its own with the whole layer. But N2O* was sought by landing the free molecule, so a lower form may lie behind a barrier. A path may pass through such a form, and the values still count from the given one.", "the_layer_alone_in_rev-vdW-DF2": {"copies_by_their_bonds": {"O to 3 Rh": 10}}, "search": "The learned potential PET-MAD began 18 scans and 40 guesses with the bonds half made, tried tops in 112 further arrangements of the spectators, and refined the lowest. Another search began from a low pose of N2O* that DFT had relaxed. DFT tried only the lowest few paths, and a lower one may exist. Moves between sites, of the spectators too, are taken to be faster than the step.", "known_errors": ["Against 15 barriers of small molecules on Ru, Rh, Ir and NiAl, derived from measurements (three are those of functionals that match molecular beams, one of them RPBE), the mean absolute error was 0.41 eV (46% of the mean size) in rev-vdW-DF2, 0.50 (55%) in r²SCAN+rVV10, 0.35 (39%) in optB88-vdW and 0.16 (18%) in RPBE. On average rev-vdW-DF2 put the 7 from the gas 0.56 eV (77%) too low, the 5 splittings on the surface 0.29 eV (31%) too low and the 3 recombinations 0.28 eV (22%) too high. In rev-vdW-DF2, 29 differences between them of over 0.2 eV (0.87 on average) were 58% off, and 86% had the right sign. So rev-vdW-DF2 missed our pass mark (0.2 eV and 25%, with differences under 50% off and 85% right in sign). RPBE met it. Trends between faces are barely tested. No measured case had a halogen, a precursor or a large ligand, or was on Mo or a silicide.", "That check is of clean faces. Among spectators only two values were checked, water's binding among O on Ru and CO's barrier to burning among O on Rh (with 0.44 of a layer, against the measured 0.5), and the mean absolute error was 0.18 eV (20% of the mean size) in rev-vdW-DF2, 0.33 (37%) in r²SCAN+rVV10, 0.18 (21%) in optB88-vdW and 0.27 (30%) in RPBE. These are too few for a pass.", "A lower arrangement may exist. A fragment that is no step's reactant has seldom had such a start.", "Of 161 random states and tops on covered faces, a search twice as long from another seed found one lower by over 0.1 eV for 29 (18%), by 1.12 eV at most, and only a higher one for 25. It found one for 1 of the 2 that had none.", "In 14 random cases with no spin in the narrower cells, VASP's r²SCAN+rVV10 gave the saddles' heights over their two ends within 0.008 eV of this program's on average (1.0% of their mean size), and 0.04 eV at worst."], "outcome": "The top is a saddle that was converged on DFT's forces, with a negative curvature along its mode. DFT relaxations from its two sides gave the structures before and after it. Those could stop at 0.05 eV/Å, so either may be a shelf and no true minimum.", "top_above_the_reactants_eV": {"covered": {"rev-vdW-DF2": 1.06, "r²SCAN+rVV10": 1.07, "optB88-vdW": 1.07, "RPBE": 1.65, "range": "0.59 eV, 49% of their mean size (0.01 eV without RPBE)"}, "clean": {"rev-vdW-DF2": 0.21, "r²SCAN+rVV10": 0.24, "optB88-vdW": 0.1, "RPBE": 0.17}}, "top_above_the_free_molecule_eV": {"covered": {"rev-vdW-DF2": 0.84, "r²SCAN+rVV10": 0.76, "optB88-vdW": 0.77, "RPBE": 1.77, "range": "1.01 eV, 98% of their mean size (0.08 eV without RPBE)", "signs": "agree"}, "clean": {"rev-vdW-DF2": -0.39, "r²SCAN+rVV10": -0.55, "optB88-vdW": -0.47, "RPBE": 0.39}}, "top_above_the_products_eV": {"covered": {"rev-vdW-DF2": 2.28, "r²SCAN+rVV10": 2.56, "optB88-vdW": 2.31, "RPBE": 2.5, "range": "0.28 eV, 12% of their mean size (0.28 eV without RPBE)"}, "clean": {"rev-vdW-DF2": 2.73, "r²SCAN+rVV10": 2.94, "optB88-vdW": 2.75, "RPBE": 2.74}}, "reaction_energy_eV": {"covered": {"rev-vdW-DF2": -1.22, "r²SCAN+rVV10": -1.5, "optB88-vdW": -1.24, "RPBE": -0.85, "range": "0.65 eV, 54% of their mean size (0.28 eV without RPBE)", "signs": "agree"}, "clean": {"rev-vdW-DF2": -2.52, "r²SCAN+rVV10": -2.7, "optB88-vdW": -2.65, "RPBE": -2.58}}, "rise_of_the_top_from_the_clean_face_eV": {"rev-vdW-DF2": 1.24, "r²SCAN+rVV10": 1.31, "optB88-vdW": 1.24, "RPBE": 1.38, "range": "0.14 eV, 11% of their mean size (0.07 eV without RPBE)", "signs": "agree"}, "entrance": "PET-MAD pressed the molecule through the layer onto the slab and lifted it off in several ways, and DFT relaxed only the highest point of the lowest one or two, with the height of its centre held and springs that keep its bonds from stretching far, which can raise it. A point whose layer then moved by over 0.8 Å is passed over, so the easiest way in may be lower. It lay 3.3 Å from the slab, and at 0.31 eV against the free molecule in rev-vdW-DF2. It was still 1.9 Å above the layer there, so that energy probably comes from bending the molecule or rearranging the layer, which weren't told apart. It may be a real cost of getting ready to bind, or may be the search's.", "rates": {"about": "By transition-state theory, at kT/h over the highest in free energy of the top and the two sides, with no tunnelling, diffusion or count of equivalent paths. Where two fragments meet, a constant is per site, and is to be multiplied by both coverages. The adsorbate's atoms vibrate harmonically on a rigid slab, with imaginary modes and those under 50 cm⁻¹ raised to that, which understates the entropy of what is loosely bound. They leave out the layer's own vibrations and the entropy of its arrangements.", "°C": [200, 300, 400], "forward": {"rev-vdW-DF2_zero_point_change_to_the_top_eV": -0.07, "rev-vdW-DF2_prefactor_over_the_top_at_300_°C_per_s": "4.4e+10", "log10_rate_constant_per_s": {"rev-vdW-DF2": [0.1, 1.9, 3.2], "r²SCAN+rVV10": [0.0, 1.9, 3.2], "optB88-vdW": [0.0, 1.9, 3.2], "RPBE": [-6.2, -3.3, -1.2], "range": [6.3, 5.2, 4.4], "range_without_RPBE": [0.1, 0.0, 0.0]}}, "backward": {"rev-vdW-DF2_zero_point_change_to_the_top_eV": -0.01, "rev-vdW-DF2_prefactor_over_the_top_at_300_°C_per_s": "2.6e+10", "log10_rate_constant_per_s": {"rev-vdW-DF2": [-13.8, -9.6, -6.6], "r²SCAN+rVV10": [-16.7, -12.0, -8.7], "optB88-vdW": [-14.1, -9.8, -6.9], "RPBE": [-16.1, -11.5, -8.3], "range": [2.9, 2.4, 2.1], "range_without_RPBE": [2.9, 2.4, 2.1]}}, "from_the_gas": {"about": "Of an ideal gas that is trapped at every collision, and then either leaves or takes this step, on 15 sites a nm². It assumes a free way to where the path begins, which may be a ready hole in the layer, so the real chance may be orders of magnitude lower.", "collisions_per_site_and_s_at_10_Pa": [12000.0, 11000.0, 10000.0], "log10_chance_per_collision_if_the_way_in_is_free": {"rev-vdW-DF2": [-12.2, -10.6, -9.4], "r²SCAN+rVV10": [-11.3, -9.9, -8.8], "optB88-vdW": [-11.4, -9.9, -8.8], "RPBE": [-22.1, -18.7, -16.4], "range": [10.8, 8.8, 7.6], "range_without_RPBE": [0.9, 0.7, 0.6]}}}, "in_rev-vdW-DF2": {"apart": {"N2O*": "it lies clear of the slab", "N2*": "it lies clear of the slab", "O*": "O to 3 Rh"}, "along_the_path": {"before": {"eV_against_the_top_on_the_structures_mesh": -0.19, "parting_N2–O3_Å": 1.29, "bonded": "N to 1 Rh; O to 1 Rh"}, "top": {"eV_against_the_top_on_the_structures_mesh": 0.0, "parting_N2–O3_Å": 1.58, "bonded": "N to 1 Rh; O to 1 Rh"}, "after": {"eV_against_the_top_on_the_structures_mesh": -1.14, "parting_N2–O3_Å": 3.24, "bonded": "N to 1 Rh; O to 1 Rh"}}, "at_the_top": {"bonds_to_the_slab_Å": {"N1–Rh(s)": [2.0], "O3–Rh(s)": [1.92]}, "own_bonds_Å": {"N1–N2": 1.17, "N2–O3": 1.58}, "bader_charge_e": -0.57, "bader_charges_e": {"N1": -0.21, "N2": 0.14, "O3": -0.5}, "work_function_eV": {"the_layer_alone": 6.58, "with_it": 6.8}, "wavenumbers_cm-1": "538i 113 147 163 332 351 481 568 1720", "to_the_nearest_spectators_Å": ["O3–O(l) 3.04", "O3–O(l) 3.11", "O3–O(l) 3.12"], "structure_Å": "N1 0.00 0.00 1.84; N2 -0.97 -0.01 2.50; O3 -2.37 0.01 1.77; Rh(s) 0.28 -0.02 -0.14; Rh(s) -2.37 -0.04 -0.15; O(l) -4.95 1.50 1.13; O(l) -2.42 3.06 1.16; O(l) -2.39 -3.04 1.09"}}, "notes": ["N2O* is bound differently on the clean face (N to 2 Rh; N to 1 Rh), so the two faces' values are of unlike states.", "N2* is bound differently on the clean face (N to 1 Rh), so the two faces' values are of unlike states.", "In RPBE the reactant lies above the free molecule at this structure, so barriers and rates from that state mean little there."], "run_times": ["a search for a fragment's layers with the learned potential PET-MAD (84 atoms): 712 s on 16 vCPUs (AMD EPYC).", "anneals by molecular dynamics, and relaxations with a learned potential, and not DFT (74 atoms): 93 s on one shared H100.", "relaxations with a learned potential, and not DFT (74 atoms): 2 s on one shared H100.", "rev-vdW-DF2 relaxation of a slab in our DFT code, 5 runs (74 atoms): 32 to 81 s each on 16 vCPUs (AMD EPYC).", "rev-vdW-DF2 single point on a slab in our DFT code, with a search for lower electronic states, 3 runs (74 to 77 atoms): 22 to 374 s each on 16 vCPUs (AMD EPYC, Intel Xeon).", "a search for a fragment's poses with the learned potential PET-MAD (67 atoms): 658 s on 16 vCPUs (AMD EPYC).", "a search for a step's saddles with the learned potential PET-MAD, 3 runs (67 to 77 atoms): 852 to 1,651 s each on 16 vCPUs (AMD EPYC, Intel Xeon).", "a search for a fragment's poses among spectators with the learned potential PET-MAD (77 atoms): 628 s on 16 vCPUs (Intel Xeon).", "rev-vdW-DF2 search for a saddle and its ends in our DFT code, with the learned potential PET-MAD choosing the steps, 2 runs (77 atoms): 607 to 743 s each on 16 vCPUs (Intel Xeon).", "r²SCAN+rVV10 single point on a slab in our DFT code, with a search for lower electronic states, 2 runs (74 to 77 atoms): 106 to 306 s each on 16 vCPUs (AMD EPYC, Intel Xeon).", "optB88-vdW single point on a slab in our DFT code, with a search for lower electronic states, 2 runs (74 to 77 atoms): 52 to 101 s each on 16 vCPUs (AMD EPYC, Intel Xeon).", "RPBE single point on a slab in our DFT code, with a search for lower electronic states, 2 runs (74 to 77 atoms): 33 to 130 s each on 16 vCPUs (AMD EPYC, Intel Xeon).", "rev-vdW-DF2 force constants of an adsorbate by finite differences in our DFT code (77 atoms): 374 s on 16 vCPUs (Intel Xeon)."]}